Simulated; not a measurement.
{"formula": "Nd3TaO7", "space_group": "Cmcm", "property": "electric field gradients and quadrupole couplings", "method": {"name": "r²SCAN", "program": "our DFT code", "known_error": "In our tests on 74 crystals, 83 quadrupole couplings of various elements lay typically 10% from the measured ones, and within 25% four times in five, though small ones can be far off."}, "notes": ["The gradients are for atoms at rest. Vzz is the tensor's principal value of largest size. A coupling is the size of eQVzz/h, for the isotope's tabulated quadrupole moment Q (Stone, IAEA, INDC(NDS)-0833, 2021). A site's number counts its element's sites in the structure's order.", "Spin–orbit coupling is left out, which can move the gradients at and beside Ta. In our tests it moved some heavy elements' by next to nothing, and Bi's in Bi₂Se₃ by over half.", "Any hyperfine field from the 4f moments of Nd is left out.", "The remaining notes are on the crystal's structure and ground state.", "A measured crystal that otherwise matches it is reported with a distortion to a lower symmetry, which the calculated one lacks.", "Nd is calculated as trivalent, with its 4f electrons held in the core, so their moment and levels are left out. Its PAW file is pslibrary's, regenerated with an added f projector that was set by agreement with VASP.", "The gap in r²SCAN is usually too narrow, but the 4f levels that are left out, above all Pr's and Tb's, can really lie inside a wide gap, and make the real one narrower still.", "With spin–orbit coupling a gap in r²SCAN is usually too narrow, so it needn't be nearer the real one than the gap without.", "The ground state's values with spin–orbit coupling are our DFT code's without it, plus the changes that VASP finds in r²SCAN, since our DFT code can't add it with our PAW files that hold 4f electrons in the core."], "caution": "Some of these results are doubtful; see the notes after them.", "values": {"sites": {"Nd1": {"Vzz_1e21_V_per_m2": null}, "Nd2": {"Vzz_1e21_V_per_m2": null}, "Ta": {"Vzz_1e21_V_per_m2": 29.3, "asymmetry": 0.48, "isotope": "181Ta", "quadrupole_coupling_size_MHz": 2249, "highest_NQR_line_MHz": 470}, "O1": {"Vzz_1e21_V_per_m2": -2.15, "asymmetry": 0.99, "isotope": "17O", "quadrupole_coupling_size_MHz": 1.33, "highest_NQR_line_MHz": 0.353}, "O2": {"Vzz_1e21_V_per_m2": -2.01, "asymmetry": 0.16, "Vzz_axis": "along a", "isotope": "17O", "quadrupole_coupling_size_MHz": 1.24, "highest_NQR_line_MHz": 0.371}, "O3": {"Vzz_1e21_V_per_m2": -0.95, "asymmetry": 0.72, "Vzz_axis": "along a", "isotope": "17O", "quadrupole_coupling_size_MHz": 0.586, "highest_NQR_line_MHz": 0.162}, "O4": {"Vzz_1e21_V_per_m2": 1.56, "asymmetry": 0.66, "Vzz_axis": "at 61° to its shortest bond (to Ta)", "isotope": "17O", "quadrupole_coupling_size_MHz": 0.963, "highest_NQR_line_MHz": 0.27}}}, "structure": {"cell": {"a": 7.648, "b": 10.871, "c": 7.702}, "sites": [["Nd", "4a", 0, 0, 0], ["Nd", "8g", 0.2326, 0.2683, 0.25], ["Ta", "4b", 0, 0.5, 0], ["O", "4c", 0, 0.1346, 0.25], ["O", "4c", 0, 0.4433, 0.25], ["O", "4c", 0, 0.8704, 0.25], ["O", "16h", 0.1906, 0.3781, 0.5294]], "relaxed_in": "r²SCAN", "starting_structure": "a calculated one from the Materials Project"}, "ground_state": {"method": "r²SCAN", "program": "our DFT code", "energy_above_hull_meV_per_atom": 7, "magnetic_order_without_4f_moments": "none"}, "notes_on_the_results": {"notes": ["In 10²¹ V/m², Vzz comes out as −22.4 (asymmetry 0.97) at Nd1 and −16.3 (asymmetry 0.93) at Nd2. That isn't given as a value, since the 4f electrons are frozen as a round shell, which leaves out their own gradient.", "By Löwdin's projections, O1's p orbital along the axis of Vzz holds 1.68 electrons, and the two across it 1.66 each on average; O2's p orbital along the axis of Vzz holds 1.70 electrons, and the two across it 1.65 each on average; O4's p orbital along the axis of Vzz holds 1.66 electrons, and the two across it 1.67 each on average. These counts move charge from anions to cations, so they compare only between sites with like neighbours, and to about 0.03 electron. In our tests an imbalance of under 0.2 electron followed the gradient poorly.", "Where the asymmetry is near 1, Vzz's sign and axis say little.", "The remaining notes are on the crystal's structure and ground state.", "The crystal lies 7 meV per atom above another structure of this formula, in space group Pnma.", "The ground state's band edges weren't searched for again with spin–orbit coupling, so its gap with that may be too wide."]}, "run_times": {"this_property": ["Our DFT code, r²SCAN single point with electric field gradients (22 atoms, 128 k-points): 38 s on 4 vCPUs (Intel Xeon).", "Our DFT code, r²SCAN single point (22 atoms, 128 k-points): 57 s on 4 vCPUs (Intel Xeon).", "Together these used 6.3 vCPU-minutes."]}}